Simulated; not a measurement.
{"formula": "NH4LiPO3F", "space_group": "P2_1/c", "property": "electronic permittivity and Born charges", "method": {"name": "HSE06 perturbation theory, with the ions held, on the structure from r²SCAN+rVV10", "program": "dft", "known_error": "In our tests of HSE06 on 19 crystals without moments, the electronic permittivity was typically 2% from the measured one, and at worst 35% too low, but no tested crystal was molecular or hydrogen-bonded."}, "notes": ["The indices and the reflectance, at normal incidence, hold well below the gap and above the vibrations, and the polarisability is by Clausius and Mossotti's relation. A single permittivity is a mean over directions, and the single index and the reflectance follow from the mean electronic permittivity. The principal indices are listed lowest first, and the birefringence is their spread.", "Tensors have x along a and y in the plane of a and b, and a Born tensor is that of the atom at its site's listed position, with a row for each direction of the field. An element's sites are numbered in the structure's order.", "The structure's stability wasn't tested in HSE06.", "The remaining notes are on the crystal's structure and ground state.", "The gap in r²SCAN+rVV10 is typically 20 to 30% too narrow, by our tests."], "values": {"electronic_permittivity": 2.28, "refractive_index": 1.51, "principal_refractive_indices": [1.488, 1.519, 1.522], "birefringence": 0.034, "reflectance_below_the_gap": 0.041, "electronic_polarisability_Å3_per_formula_unit": 6.78, "electronic_permittivity_tensor": [[2.31, 0, -0.03], [0, 2.31, 0], [-0.03, 0, 2.22]], "born_charges_e": [{"site": "Li", "mean": 1.06, "tensor": [[1.1, 0.05, 0.04], [-0.04, 1.05, 0.07], [-0.01, -0.04, 1.03]]}, {"site": "P", "mean": 3.17, "tensor": [[3.31, -0.13, -0.08], [-0.09, 3.3, -0.09], [-0.13, -0.32, 2.9]]}, {"site": "O1", "mean": -1.47, "tensor": [[-1.59, 0.21, 0.37], [0.21, -1.42, -0.26], [0.46, -0.37, -1.38]]}, {"site": "O2", "mean": -1.59, "tensor": [[-1.42, -0.38, -0.06], [-0.35, -1.99, -0.26], [-0.03, -0.3, -1.37]]}, {"site": "O3", "mean": -1.57, "tensor": [[-2.09, -0.3, -0.09], [-0.29, -1.49, 0.01], [-0.1, -0.04, -1.13]]}, {"site": "N", "mean": -0.75, "tensor": [[-0.77, -0.17, 0.06], [-0.2, -0.77, -0.04], [0.01, 0, -0.7]]}, {"site": "H1", "mean": 0.55, "tensor": [[0.92, -0.23, 0.19], [-0.32, 0.4, -0.07], [0.18, -0.06, 0.33]]}, {"site": "H2", "mean": 0.5, "tensor": [[0.24, 0.01, -0.03], [0.01, 0.31, -0.21], [-0.01, -0.11, 0.94]]}, {"site": "H3", "mean": 0.58, "tensor": [[0.46, 0.39, -0.19], [0.3, 0.88, -0.33], [-0.14, -0.26, 0.4]]}, {"site": "H4", "mean": 0.46, "tensor": [[0.46, 0.22, -0.1], [0.19, 0.59, -0.13], [-0.09, -0.14, 0.33]]}, {"site": "F", "mean": -0.93, "tensor": [[-0.61, 0.06, -0.11], [0.08, -0.86, 0.41], [-0.13, 0.35, -1.33]]}]}, "structure": {"cell": {"a": 5.47, "b": 4.935, "c": 14.084, "beta": 91.36}, "sites": [["Li", "4e", 0.1835, 0.0601, 0.2459], ["P", "4e", 0.297, 0.5653, 0.1429], ["O", "4e", 0.1269, 0.0714, 0.7106], ["O", "4e", 0.2409, 0.6365, 0.6257], ["O", "4e", 0.4335, 0.012, 0.3397], ["N", "4e", 0.24, 0.5439, 0.4225], ["H", "4e", 0.0602, -0.0053, 0.9029], ["H", "4e", 0.2548, -0.0601, 0.9955], ["H", "4e", 0.3025, 0.7209, 0.3912], ["H", "4e", 0.3407, 0.1172, 0.8991], ["F", "4e", 0.2396, 0.0733, 0.5424]], "relaxed_in": "r²SCAN+rVV10", "starting_structure": "a measured one from the Crystallography Open Database"}, "ground_state": {"method": "r²SCAN+rVV10", "program": "dft", "energy_above_hull_meV_per_atom": 0, "magnetic_order": "none"}, "notes_on_the_results": {"notes": ["Light that passes straight through the layers has indices of 1.519 and 1.519, which differ by 0.000."]}, "run_times": {"this_property": ["HSE06 single point (44 atoms, 9 k-points): 13 s on 16 vCPUs (AMD EPYC).", "HSE06 DFPT permittivity and Born charges with their ground state (44 atoms, 9 k-points, further k-points of its own for the field's response): 61 s on 16 vCPUs (AMD EPYC).", "Together these used 20 vCPU-minutes."]}}